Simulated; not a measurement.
{"formula": "Ba2Zn2O2TeSe", "space_group": "P3m1", "property": "band gap under pressure", "method": {"name": "r²SCAN, from cells of slightly less and more volume with the shape and atoms relaxed, at 0 K", "program": "dft", "known_error": "In our tests of r²SCAN on nine mostly stiff crystals without moments, the gap's dE/d ln V was on average 1.0 eV from the measured one and its dE/dP 7 meV per GPa, though a soft crystal's error per GPa can be many times that."}, "notes": ["The slopes leave out spin–orbit coupling, which can change them.", "The remaining notes are on the crystal's structure and ground state.", "The gap of an oxide of Zn, Cd, In or tetravalent Sn in r²SCAN is often half the real one.", "With spin–orbit coupling a gap in r²SCAN is usually too narrow, so it needn't be nearer the real one than the gap without."], "values": {"gap_slope_with_pressure_meV_per_GPa": 45.2, "gap_slope_with_log_volume_eV": -2.28, "least_direct_gap_slope_with_log_volume_eV": -2.28, "hydrostatic_bulk_modulus_GPa": 50.4}, "structure": {"cell": {"a": 4.248, "c": 12.517}, "sites": [["Ba", "1a", 0, 0, 0], ["Ba", "1b", "1/3", "2/3", 0.4819], ["Zn", "1c", "2/3", "1/3", 0.2711], ["Zn", "1c", "2/3", "1/3", 0.7892], ["O", "1c", "2/3", "1/3", 0.4217], ["O", "1c", "2/3", "1/3", 0.9403], ["Te", "1a", 0, 0, 0.7044], ["Se", "1b", "1/3", "2/3", 0.2038]], "relaxed_in": "r²SCAN", "starting_structure": "a calculated one from the Open Quantum Materials Database"}, "ground_state": {"method": "r²SCAN", "program": "dft", "energy_above_hull_meV_per_atom": 43, "band_gap_eV": 1.48, "band_gap_with_spin_orbit_eV": 1.22, "magnetic_order": "none"}, "notes_on_the_results": {"notes": ["With 2% less and more volume (steps of 0.02 in ln V), and the shape and atoms relaxed, the pressure changes by +1.06 and −0.96 GPa, which is a bulk modulus of 50.4 GPa. Each 1% of volume changes a by 0.27% and c by 0.46%.", "The r²SCAN gap changes by +43 meV when squeezed and by −48 meV when stretched, so dE/d ln V is −2.28 eV and dE/dP is 45.2 meV per GPa.", "The gap stays direct, so the least direct gap has nearly the same slope."]}, "run_times": {"this_property": ["r²SCAN relaxation in a fixed cell, 5 runs (8 atoms, 225 k-points): from 10 s (3 steps) to 18 s (5 steps) on 16 vCPUs (AMD EPYC), summing to 71 s.", "r²SCAN single point with band energies, 3 runs (8 atoms, bands at 33 k-points): from 15 s (72 k-points) to 18 s (54 k-points) on 4 vCPUs (AMD EPYC), summing to 49 s.", "Together these used 22 vCPU-minutes."]}}